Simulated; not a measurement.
{"formula": "Eu2ZnGe2OS6", "space_group": "P-42_1m", "property": "relaxed structure and ground state", "method": {"name": "revPBE", "program": "dft", "in_general": "The crystal is relaxed with density functional theory in a plane-wave PAW code, using revPBE, a GGA functional, with spin. DFT starts from a learned potential's guess (PET-MAD or PET-OMat) where that lies near the starting structure, and from the starting structure too where the guess goes far. A few collinear magnetic orders are tried wherever a moment survives, and the relaxation keeps the starting symmetry unless such an order lowers it. All this is at 0 K, for perfectly ordered crystals, without zero-point energy, spin–orbit coupling, a Hubbard U or long-range dispersion forces.", "caveats": ["The ground state's runs didn't search the filling of the open d or f shell, so a state of lower energy, perhaps with a gap, may have been missed."]}, "notes": ["Eu's 4f electrons are in the valence. Functionals often place such levels poorly, and we haven't tested revPBE on them."], "caution": "Some of these results are doubtful; see the notes after them.", "values": {"volume_Å3_per_atom": 23.81, "density_g_per_cm3": 4.2, "formation_energy_eV_per_atom": -1.176, "band_gap_eV": 0.0, "magnetic_order": "antiferromagnetic", "net_spin_moment_μB_per_formula_unit": 0.0, "largest_atomic_spin_moment_μB": 6.78}, "structure": {"cell": {"a": 9.553, "c": 6.262}, "sites": [["Eu", "4e", 0.8419, 0.6581, 0.0006], ["Ge", "4e", 0.873, 0.373, 0.5748], ["Zn", "2b", 0.5, 0.5, 0.5], ["S", "8f", 0.6758, 0.4367, 0.7468], ["S", "4e", 0.8667, 0.3667, 0.224], ["O", "2c", 0, 0.5, 0.6981]], "relaxed_in": "revPBE", "starting_structure": "a measured one from the Crystallography Open Database", "before_relaxation": {"space_group": "P-42_1m", "cell": {"a": 9.384, "c": 6.151}, "sites": [["Eu", "4e", 0.8422, 0.6578, 0.002], ["Ge", "4e", 0.8729, 0.3729, 0.5793], ["Zn", "2b", 0.5, 0.5, 0.5], ["S", "8f", 0.6759, 0.4372, 0.7482], ["S", "4e", 0.8651, 0.3651, 0.2311], ["O", "2c", 0, 0.5, 0.6976]]}}, "measured": ["The calculation began from the structure of COD 7249574 (Wang et al., CrystEngComm, 2024, doi:10.1039/D4CE01051E)."], "notes_on_the_results": {"notes": ["Relaxed Eu₂ZnGe₂OS₆: space group P-42_1m, 24 atoms in the primitive cell, 23.81 Å³ per atom, 4.20 g/cm³", "Neighbours: Eu has 1 O at 2.85 Å and 7 S at 3.08 to 3.15 Å. Ge has 1 O at 1.88 Å and 3 S (1 at 2.20 and 2 at 2.25 Å) [GeOS₃ tetrahedron, angles 100 to 118°]. Zn has 4 S at 2.36 Å [ZnS₄ tetrahedron, angles 98 to 115°]. S1 has 1 Ge at 2.25 Å, 1 Zn at 2.36 Å (Ge–S–Zn 111°) and 2 Eu at 3.08 and 3.10 Å. S2 has 1 Ge at 2.20 Å and 3 Eu (2 at 3.12 and 1 at 3.15 Å). O has 2 Ge at 1.88 Å (132° apart) and 2 Eu at 2.85 Å. The shortest Ge–Ge distance is 3.43 Å, Ge–Zn 3.79 Å and Eu–Ge 3.82 Å.", "Formation energy: −1.176 eV per atom, from bcc Eu (space group Im-3m, antiferromagnetic in revPBE), hcp Zn (space group P6_3/mmc), Ge (space group Fd-3m), O₂ molecules and orthorhombic S₈ (space group Fddd).", "Magnetism: undecided, since the lowest states are too close to rank with confidence. One has a net moment of 7.0 μB per formula unit, and the results here are for another, which is antiferromagnetic, with no net moment. Spins are parallel out to 4.27 Å, and opposed in all of the Eu–Eu pairs at 5.09 Å and in none at 6.26 Å. The spins form (100) layers 1.8 to 3.0 Å apart, two up and two down. The moments within atomic spheres, whose radii are about 0.4 of each atom's shortest bond and so grow with it, are Eu ±6.78 μB.", "This is the lowest state found from 11 collinear starts. On the structure relaxed from parallel spins, rougher runs with fewer k-points give the states these energies in meV per Eu, by the share of Eu–Eu pairs that are opposed: none at 4.27 Å, none at 5.09 Å, all at 6.26 Å and none at 7.20 Å, −1.2; none at 4.27 Å, half at 5.09 Å, all at 6.26 Å and all at 7.20 Å, −1.1; all at 4.27 Å, half at 5.09 Å, all at 6.26 Å and all at 7.20 Å, −1.1; none at 4.27 Å, all at 5.09 Å, all at 6.26 Å and none at 7.20 Å, −1.1; this order (none at 4.27 Å, all at 5.09 Å, none at 6.26 Å and none at 7.20 Å), −1.0; parallel, 0. With the full k-points, and relaxed only where that promised a gain, this state lies 1.1 meV per Eu below parallel spins. Relaxing this order promised next to no gain, so its structure is the one to which the parallel start relaxed. The order that is lowest in the list has no final run to set against this one, so the pattern of the opposed spins is in doubt. The list leaves out further states, from −1.0 up.", "Band gap (revPBE): none, or under 0.05 eV, as the valence and conduction bands touch or nearly do. The density of states at the Fermi level, averaged over about 0.1 eV, is 0.17 per eV per atom."], "on_the_method": {"caveats": ["Relaxing this order promised next to no gain, so its structure is the one to which the parallel start relaxed. The order that is lowest in the list has no final run to set against this one, so the pattern of the opposed spins is in doubt."]}}, "run_times": {"this_calculation": ["The learned potential PET-OMat, first guess at the structure, which DFT may not use (24 atoms): 8 s on 4 vCPUs (Intel Xeon).", "revPBE single point, 4 runs (24 atoms, spin-polarised): from 51 s (16 k-points) to 71 s (72 k-points, light settings) on 4 vCPUs (Intel Xeon), summing to 4.1 min.", "revPBE single point, 13 runs (spin-polarised): from 18 s (24 atoms, 54 k-points, light settings) to 71 s (24 atoms, 160 k-points) on 16 vCPUs, summing to 7.2 min.", "revPBE relaxation (24 atoms, 72 k-points, spin-polarised, 7 steps): 57 s on 16 vCPUs (AMD EPYC).", "revPBE single point with band energies, 2 runs (24 atoms, 160 k-points, spin-polarised): 73 s (bands at 22 k-points) and 2.9 min (bands at 94 k-points) on 16 vCPUs.", "Together these used 3.6 vCPU-hours."]}}